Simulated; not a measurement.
{"formula": "Mn3F8·12H2O", "space_group": "P-1", "property": "relaxed structure and formation energy", "method": {"name": "r²SCAN+U+rVV10 (U = 1.7 eV on Mn)", "program": "dft", "known_error": "On molecular and organic crystals with hydrogen in our tests, none with a Hubbard U, it put 14 formation energies 0.1 eV per atom below their measured enthalpies, and made volumes 5% too small, on average. Its competing phases and elements may have used any of our builds. Put on one zero, their energies agreed within 0.13 meV per atom in nine of ten, but about one magnetic run in fifty ended in another state."}, "notes": ["The hull is built from a list of measured and predicted phases of these elements, in the same method. Most of those were relaxed by a learned potential and then loosely by DFT, which in a few left the potential's cell as it was.", "The energies of the metals with a U, and of O₂, F₂ and Cl₂, each have a shift that is fitted to measured formation enthalpies.", "In our tests on fluorides of Cr and Co, the method favoured the metal's higher valence by about 0.2 eV per metal atom, which bears on the energy above the hull.", "The formation energy leaves out zero-point energy, which matters with so much hydrogen.", "A label such as Mn1 counts that element's sites, in the structure's order.", "The formation energy is relative to Mn's fitted energy, O₂'s fitted energy, H₂ molecules and F₂'s fitted energy.", "Our list of phases has no other structure of this formula, so none was compared.", "In our tests on oxides of divalent Mn or Ni, the gap in r²SCAN with a U was mostly too narrow, by up to 1.8 eV.", "r²SCAN+U+rVV10 can choose the wrong magnetic order, or give one to a crystal that really has none."], "caution": "Some of these results are doubtful; see the notes after them.", "structure": {"cell": {"a": 6.074, "b": 8.843, "c": 9.198, "alpha": 109.81, "beta": 102, "gamma": 108.95}, "sites": [["Mn", "1a", 0, 0, 0], ["Mn", "2i", 0.1467, 0.6919, 0.3773], ["O", "2i", 0.0435, 0.943, 0.7618], ["O", "2i", 0.1778, 0.2883, 0.0657], ["O", "2i", 0.2317, 0.4231, 0.6228], ["O", "2i", 0.3439, 0.0016, 0.1098], ["O", "2i", 0.417, 0.7033, 0.0251], ["O", "2i", 0.4803, 0.2187, 0.6533], ["H", "2i", 0.0201, 0.0066, 0.3074], ["H", "2i", 0.0974, 0.3234, 0.987], ["H", "2i", 0.1179, 0.8715, 0.7033], ["H", "2i", 0.1868, 0.365, 0.1754], ["H", "2i", 0.2376, 0.4552, 0.5316], ["H", "2i", 0.2648, 0.594, 0.956], ["H", "2i", 0.3269, 0.3524, 0.6241], ["H", "2i", 0.3558, 0.0967, 0.5786], ["H", "2i", 0.3814, 0.8979, 0.0709], ["H", "2i", 0.4663, 0.0859, 0.2199], ["H", "2i", 0.4585, 0.304, 0.0263], ["H", "2i", 0.4968, 0.7608, 0.2306], ["F", "2i", -0.0059, 0.3943, 0.8499], ["F", "2i", 0.1356, 0.909, 0.4122], ["F", "2i", 0.1751, 0.4819, 0.3515], ["F", "2i", 0.2892, 0.7789, 0.6037]], "relaxed_in": "r²SCAN+U+rVV10 (U = 1.7 eV on Mn)", "before_relaxation": {"source": "a calculated one from the Materials Project", "space_group": "P-1", "cell": {"a": 6.275, "b": 8.998, "c": 9.408, "alpha": 110.61, "beta": 103.36, "gamma": 106.9}, "sites": [["Mn", "1a", 0, 0, 0], ["Mn", "2i", 0.1498, 0.6962, 0.3782], ["O", "2i", 0.0339, 0.9423, 0.7653], ["O", "2i", 0.1829, 0.2845, 0.0639], ["O", "2i", 0.2107, 0.4168, 0.6175], ["O", "2i", 0.343, 0.0109, 0.1096], ["O", "2i", 0.415, 0.7148, 0.0295], ["O", "2i", 0.4819, 0.2283, 0.6525], ["H", "2i", 0.0256, 0.003, 0.3], ["H", "2i", 0.1031, 0.3215, 0.9871], ["H", "2i", 0.1175, 0.8774, 0.7095], ["H", "2i", 0.1966, 0.3627, 0.1749], ["H", "2i", 0.2154, 0.4424, 0.524], ["H", "2i", 0.2642, 0.6108, 0.9573], ["H", "2i", 0.3221, 0.3603, 0.6335], ["H", "2i", 0.356, 0.1109, 0.5731], ["H", "2i", 0.3864, 0.9101, 0.07], ["H", "2i", 0.4492, 0.0864, 0.2256], ["H", "2i", 0.464, 0.2992, 0.0193], ["H", "2i", 0.489, 0.7616, 0.2348], ["F", "2i", 0.0015, 0.3937, 0.8506], ["F", "2i", 0.1426, 0.9161, 0.4093], ["F", "2i", 0.1823, 0.4852, 0.3522], ["F", "2i", 0.2959, 0.792, 0.6073]]}}, "values": {"formation_energy_eV_per_atom": -1.506, "energy_above_hull_meV_per_atom": 0, "band_gap_eV": 1.32, "gap_is_direct": true, "least_direct_gap_eV": 1.32, "density_g_per_cm3": 2.16, "volume_Å3_per_atom": 8.74, "magnetic_order": "ferromagnetic", "kind_of_order_is_decided_in_this_method": false, "net_moment_μB_per_formula_unit": 13.0, "dimensions_of_bonding": 0, "is_polar": false, "nearest_neighbours_Å": {"O–H": 0.97, "H–F": 1.63, "Mn–F": 1.85, "Mn–O": 2.12}, "neighbours": {"Mn1": "6 O (2 at 2.12, 2 at 2.17 and 2 at 2.22 Å) [MnO₆ octahedron, angles 87 to 93°]", "Mn2": "4 F (2 at 1.85 and 2 at 1.86 Å) and 2 O at 2.19 and 2.26 Å [MnF₄O₂ octahedron, angles 86 to 93°]", "O1, O2, O3, O4 and O6": "2 H at 0.97 to 0.99 Å (106 to 109° apart) and 1 Mn at 2.12 to 2.26 Å", "O5": "2 H at 0.98 Å (107° apart)", "H1, H2, H3, H4, H5, H6, H8 and H10": "1 O at 0.97 to 0.98 Å, facing 1 F at 1.63 to 1.75 Å (O–H···F 164 to 175°)", "H7 and H11": "1 O at 0.98 Å, facing 1 O at 1.78 to 1.79 Å (O–H···O 165 to 170°)", "H9 and H12": "1 O at 0.98 to 0.99 Å, facing 1 O at 1.69 to 1.72 Å (O–H···O 169 to 172°)", "F1, F3 and F4": "1 H at 1.63 to 1.68 Å (bonded to another atom) and 1 Mn at 1.85 to 1.86 Å", "F2": "2 H at 1.69 Å (bonded to other atoms) and 1 Mn at 1.86 Å"}, "lowest_mixture_of_other_formulas": [{"formula": "MnF3·3H2O", "space_group": "P2_1/c", "share_of_atoms": 0.553, "formation_energy_eV_per_atom": -1.621, "structure_is_from": "the Materials Project"}, {"formula": "MnF2·4H2O", "space_group": "Pca2_1", "share_of_atoms": 0.319, "formation_energy_eV_per_atom": -1.461, "structure_is_by_analogy": true}, {"formula": "H2O", "space_group": "R-3", "share_of_atoms": 0.128, "formation_energy_eV_per_atom": -1.085, "structure_is_from": "the Materials Project"}], "energy_above_that_mixture_meV_per_atom": -4}, "notes_on_the_results": {"notes": ["DFT reaches this structure both by itself and after a learned potential has taken the relaxation's first steps. No distortion of lower symmetry was looked for, except any that an order of spins or orbitals brings, so the crystal may be unstable against one.", "Another state ties with parallel spins, which are shown by convention.", "The lowest orders that were compared lie within 1 meV per magnetic atom of each other, so in this method the crystal would order only below about 10 K, if at all, unless other pairs of spins couple more strongly.", "The strongest bonds, judged by their lengths, form separate MnO₆H₁₂, MnO₂H₄F₄ and H₂O groups, and the shortest contact between those is H–F at 1.63 Å. Between atoms other than H it is O–F at 2.61 Å.", "The relaxed crystal is itself among the listed phases, one from the Materials Project, and the Materials Project or the COD lists a sample in its space group.", "The magnetic order is undecided, since the lowest states are too close to rank with confidence.", "Occupations of the d shells' natural orbitals, out of 1 for each spin, with U = 1.7 eV on Mn: Mn1, majority 1.00 × 3, 0.99 × 2 and minority 0.08, 0.07, 0.03, 0.01 × 2; Mn2, majority 1.00 × 2, 0.99 × 2, 0.35 and minority 0.22, 0.13, 0.08, 0.06 × 2.", "The electrons with a U may settle in several states, and this is the lowest that a search found in this cell.", "The band gap is direct, at the zone-boundary point k = (0, 0.5, −0.5). Both edges of the gap belong to the majority spin. The valence bands are as high at the zone-boundary point k = (0, 0, 0.5), to within 0.01 eV. Here k is in the reciprocal axes of the conventional cell."]}, "run_times": {"relaxation_and_ground_state": ["The learned potential PET-OMat, first guess at the structure, which DFT may not use (47 atoms): 19 s on 4 vCPUs (AMD EPYC).", "r²SCAN+U+rVV10 single point, 30 runs (spin-polarised): from 8 s (47 atoms, 36 k-points, light settings) to 38 s (94 atoms, 18 k-points, light settings) on 16 vCPUs (AMD EPYC), summing to 8.1 min.", "r²SCAN+U+rVV10 search for the lowest filling of the orbitals, 3 runs (47 atoms, 8 k-points, spin-polarised, light settings): 16 to 24 s each on 16 vCPUs (AMD EPYC), summing to 57 s.", "r²SCAN+U+rVV10 relaxation, 6 runs (spin-polarised): from 37 s (47 atoms, 36 k-points, 6 steps) to 2.2 min (47 atoms, 120 k-points, 3 steps) on 16 vCPUs, summing to 6.4 min.", "r²SCAN+U+rVV10 single point with band energies, 2 runs (47 atoms, 120 k-points, spin-polarised): 64 s (bands at 117 k-points) and 1.7 min (bands at 67 k-points) on 16 vCPUs.", "Together these used 4.9 vCPU-hours."]}}